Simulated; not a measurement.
{"formula": "Sc2Ni", "space_group": "Fd-3m", "property": "vacancy", "of": {"defect": "Sc vacancy", "charge": 0}, "method": {"name": "r²SCAN supercell, relaxed in a fixed cell", "program": "dft", "known_error": "In 25 pure metals the vacancy's energy was 0.3 eV from the measured one on average and up to 1.1 eV off; no alloy or metallic compound was checked, and of magnetic compounds only two oxides, whose O vacancies were 0.3 and 0.9 eV too high."}, "notes": ["An element's sites are numbered in the order in which the structure lists them.", "The remaining notes are on the crystal's structure and ground state.", "A real form can lie above another if it is made at high pressure or temperature. DFT can also misrank two forms, as r²SCAN puts rutile above anatase, and hcp Co above bcc."], "caution": "The crystal's structure or ground state is in some doubt; see the notes after the results.", "structure": {"origin_choice": 2, "cell": {"a": 12.063}, "sites": [["Sc", "16c", 0, 0, 0], ["Sc", "48f", 0.4389, 0.125, 0.125], ["Ni", "32e", 0.2097, 0.2097, 0.2097]], "relaxed_in": "r²SCAN", "starting_structure": "a calculated one from the Materials Project"}, "values": {"formation_energy_with_its_atom_put_in_its_element_eV": null, "element_as": null, "change_of_net_moment_muB": null}, "ground_state": {"method": "r²SCAN", "program": "dft", "energy_above_hull_meV_per_atom": 16, "magnetic_order": "none"}, "notes_on_the_results": {"notes": ["Its energy isn't settled. One Sc lies 9.6 Å away, about as far as the supercell reaches, yet its bond to one Ni, which is 8.6 Å from the defect, goes from 3.12 to 2.83 Å. So the distortion may be that of the defect and its copies together, and a lone one's may differ. In a supercell of 96 atoms that repeats every 12.1 Å, the calculation gave 1.53 eV for the vacancy on Sc2, against hcp Sc (space group P6_3/mmc, ferromagnetic in r²SCAN, unlike the real metal; the moments lower that metal by about 40 meV per Sc atom). The cell's net moment changed by 1.56 μB. A lone vacancy's energy in this crystal may be very different, so nothing here counts as a value. A learned potential (PET-OMat) gave DFT its first guess.", "The remaining notes are on the crystal's structure and ground state.", "The crystal lies 16 meV per atom above another structure of this formula, one built by analogy with a form of Sc₂Pt, in space group Pnma."]}, "run_times": {"this_property": ["The learned potential PET-OMat, relaxations of a supercell with a vacancy (95 atoms, 2 defect positions): 53 s on 16 vCPUs (AMD EPYC).", "r²SCAN relaxation in a fixed cell, 6 runs (3×3×3 k-mesh): from 37 s (95 atoms, 5 steps) to 12 min (96 atoms, 8 steps) on 16 vCPUs, summing to 26 min.", "r²SCAN relaxation in a fixed cell (95 atoms, 3×3×3 k-mesh, spin-polarised, 6 steps): 20 min on 32 vCPUs (Intel Xeon).", "r²SCAN single point, 13 runs (95 atoms, 3×3×3 k-mesh): from 29 s to 28 min (spin-polarised) on 16 vCPUs, summing to 2.2 h.", "r²SCAN single point, 2 runs (24 atoms): 21 s (108 k-points) and 94 s (500 k-points) on 4 vCPUs (Intel Xeon).", "r²SCAN single point (95 atoms, 5×5×5 k-mesh, spin-polarised): 27 min on 32 vCPUs (Intel Xeon).", "Together these used 68 vCPU-hours.", "Its runs, timed or not, include those on the perfect crystal, but not any shared ones behind its element's energy."]}}